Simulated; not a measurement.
{"formula": "Y5In", "space_group": "Cmmm", "property": "orbital make-up of the electronic states", "method": {"name": "r²SCAN, with Löwdin's projections of the states", "program": "our DFT code", "known_error": "In our tests on 61 crystals, our DFT code and VASP agreed within 0.05 eV on a centre and 1 point on a share nine times in ten, but another choice of orbitals often changes a share by 10 to 60% of itself, and typically moves a centre by 0.1 eV, or by 0.3 for an early metal's d and 0.7 for a metal's p."}, "notes": ["Our DFT code projects the states on free atoms' orbitals, made orthogonal by Löwdin's method, and our own script averages over energy, so counts and shares are approximate.", "A shell's centre is the mean energy of the middle 80% of its filled states, over all its element's atoms, and its marks are the means around their 10% and 90% points. Its count includes its share of the bonds, so a formally empty shell has one too.", "Energies are from the Fermi level, and states are counted down to −17 eV. A shell may have gaps between its marks, so its centre is a mean and needn't be a level. Weight in a distant band can pull a mark far out, and the centre too.", "Densities of states are of both spins, and are converged to about 5%, except beside narrow peaks and in dips. Those at the Fermi level are averaged over about 0.1 eV, so beside a steep edge they take in its tail.", "The rest of the states lies in shells that aren't named, such as most elements' outer s, or in no orbital, as between the atoms. Most metals' empty p shells aren't projected on, so their neighbours' counts and shares take in part of that weight.", "The d shell of Y is wide enough to take in part of the neighbours' states, so its weight in the filled states and at the Fermi level can be too high.", "These states are calculated without spin–orbit coupling, which would split In 5p."], "caution": "The crystal's structure or ground state is in some doubt; see the notes after the results.", "structure": {"cell": {"a": 4.921, "b": 15.228, "c": 4.895}, "sites": [["Y", "2a", 0, 0, 0], ["Y", "4i", 0, 0.3332, 0], ["Y", "4j", 0, 0.1586, 0.5], ["In", "2c", 0.5, 0, 0.5]], "relaxed_in": "r²SCAN", "starting_structure": "a calculated one from the Alexandria database"}, "values": {"filled_shells": {"Y 4d": {"electrons_per_atom": 2.0, "centre_eV": -1.07, "lower_mark_eV": -2.8, "upper_mark_eV": -0.2}, "In 5s": {"electrons_per_atom": 1.2, "centre_eV": -5.58, "lower_mark_eV": -6.2, "upper_mark_eV": -3.8}, "In 5p": {"electrons_per_atom": 2.6, "centre_eV": -1.63, "lower_mark_eV": -3.1, "upper_mark_eV": -0.5}}, "states_at_the_fermi_level_per_eV_per_atom": 1.02, "mean_states_per_eV_per_atom_in_ranges_from_the_fermi_level": {"−1.5 to 0 eV": 1.09, "−0.3 to 0 eV": 0.97, "0 to 0.3 eV": 1.16, "0 to 1.5 eV": 1.25}, "shares_at_the_fermi_level_percent": {"Y 4d": 87, "In 5p": 4, "the rest": 9}, "states_at_the_fermi_level_per_eV_per_atom_of_its_element": {"Y 4d": 1.06, "In 5s": 0.012, "In 5p": 0.24}}, "ground_state": {"method": "r²SCAN", "program": "our DFT code", "energy_above_hull_meV_per_atom": 66, "magnetic_order": "antiferromagnetic", "kind_of_order_is_decided_in_this_method": false}, "notes_on_the_results": {"notes": ["Within 1.5 eV of the Fermi level the density of states, per eV and atom and averaged over about 0.1 eV, is highest (1.52) at −0.90 eV. Within 1.5 eV of the Fermi level it is lowest (0.78) at −1.20 eV.", "The remaining notes are on the crystal's structure and ground state.", "The magnetic order is undecided, since the lowest states are too close to rank with confidence. DFT often gives a metal weak moments that the real one lacks, so this one's may not be real."]}, "run_times": {"this_property": ["Our DFT code, r²SCAN single point with density of states, 2 runs (12 atoms, 256 k-points, 1,372-point k-mesh for the density of states, spin-polarised): 84 to 91 s each on 16 vCPUs (AMD EPYC)."]}}